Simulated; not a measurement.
{"series": "Guests put into the same voids of amorphous TiB₂, in which only the guest changes", "guest": "Zn", "host": "amorphous TiB₂", "what": "One extra Zn atom, put in turn into each cell's roomiest void and the roomiest that lies 4.5 Å or more from that, and the lowest way that was found out of the place in which it comes to rest. That can be the site of a host atom, which it has pushed away. These are single hops, often uphill or with neighbours moving too, and not a path across the film.", "method": "Plane-wave PAW DFT in our DFT code, in neutral cells at the host's own lattice, with a Gaussian smearing of 0.1 eV and no vibrational terms. r²SCAN relaxed the atoms to about 0.025 eV/Å, and ran climbing-image elastic bands to 0.06, at the one k-point (¼, ¼, ¼) and without the program's default test that a top has only one unstable direction. Its energies are single points with a search for lower electronic states, on a shifted 2×2×2 mesh, with a smooth cutoff centred on 510 eV, and are extrapolated to no smearing. PBEsol and RPBE have the same structures, scaled to the host's volume in that functional, with no relaxation or search of their own, so a very low barrier can come out negative. They start from r²SCAN's state, or for a foreign guest from V to Ni afresh, with a moment on it.", "search": "The learned potential PET-MAD-S 1.6 let the guest fall, up to six times, to any lower state that it found within 2 Å or behind a barrier under 0.3 eV. It then pulled it in up to 16 directions until it rested in a well 2 Å or more away, and relaxed up to six of those paths. r²SCAN ran up to four of the lowest. From r²SCAN's start, another learned potential then made bands to up to 32 points around the guest, and r²SCAN ran up to three of the lowest. Where r²SCAN met a lower start, both searches proposed again from there, for up to six rounds in all. r²SCAN's lowest band from the last start that moves the guest 1.8 Å or more is given, with any that ends in a well preferred.", "definitions": "The solution energy is the cell's with the guest, less the host's and that of an atom of the guest's element. Where the host relaxed to a lower state once the guest was taken out, that state is the reference (host_settled_by_eV). The barrier is the path's top over its start, and the top over the element is the sum of those two. Any settling of the glass along the path counts in its top and end. Where the guest's resting place includes the chief moves of a still lower state, which the same cell reached once a guest was taken out in another run, that one is the reference (host_settled_in_another_run_by_eV). An element's reference is its crystal, relaxed in each functional: hexagonal close-packed Zn. A rate is (kT/h) exp(−barrier/kT), with that prefactor assumed, for a guest that is already at the start. It ignores the hop back, and so is no rate of diffusion. Neighbours lie within 0.45 Å of the sum of the two covalent radii. Charges and volumes are Bader's, and are null where the program warned of unstable basins at or beside the guest, and for Be, whose charges proved erratic. Moments are Hirshfeld's, and in a host that is otherwise no magnet a small one on the cell alone may be an artefact. atoms_near lists those within 3.6 Å of the guest, by their x, y and z from it in Å. band is at the one k-point, and gives each image's distance of the guest from its start in Å, and its energy in eV. Of the other bands, an unfinished one was usually stopped as too high, so its top is no saddle, and one to no well ends under 0.05 eV below its top. band's_warnings are the program's own codes. estimated_change_at_a_relaxed_volume_eV comes from the pressures and the bulk modulus, and isn't included in any value.", "lab_check": "This missed its check. It rests on three loose measurements of Cu's activation energy, with a mark of 25% on average. The last probably includes the energy of solution, and our mean top over the element is 58% under it. We found no value that we could use for amorphous Ta–N, Ta–Si–N, Ti–Si–N, W–N or a carbide. In 32 scored cases in metallic glasses the same barrier was on average 53% off, and too low in all. So these single hops' barriers and rates shouldn't be taken for those of long-range diffusion. No solution energy was checked.", "known_errors": "Sites differ, so in nitrides and carbides a case's mean solution energy has a standard error of about 0.24 eV (34% of its typical size), and its mean barrier one of 0.23 eV (18%). In other hosts those are 0.16 eV (26%) and 0.18 eV (16%). A missed path leaves a barrier too high, and a missed site leaves a solution energy too high and usually its barrier too low. A settling of the glass that no run exposed counts as binding, and leaves a solution energy too low. The later rounds of the search lowered the first round's top by over 0.1 eV in 161 of 791 voids. In 5% of hops the motion across the top is chiefly the host's, so the barrier of the guest's own step may differ. In 15 cases, a search twice as hard from another seed moved 90 solution energies by a mean of 0.24 eV (31% of their mean size): 22 down and 14 up by over 0.1 eV, and at worst by 2.0. It moved 88 barriers by a mean of 0.29 eV (22% of their mean size): 22 down and 24 up by over 0.1 eV, and at worst by 2.5. It moved those 15 cases' mean barriers by a mean of 0.16 eV (12% of their mean size). Going from the one k-point to the mesh moved 1309 barriers of voids and vacancies by a mean of 0.05 eV (5% of their mean size), and a 3×3×3 mesh then moved 16 voids' barriers by a mean of 0.02 eV (1% of their mean size). VASP's r²SCAN, on the same structures, differed from 23 barriers by a mean of 0.005 eV (0.5% of their mean size). The test of a top's order left 13 voids' barriers unchanged, 12 of them in metallic glasses. Three more, in trial cells of nitrides, gave no comparison, as the repeat found a lower start. No larger cell was tried.", "the_host": {"cells": "3 periodic cells with no surface, chosen from four or five for a low energy and no strong Bragg peak, though so small a cell can be partly ordered or demixed. Learned potentials quenched them from the melt (NEP89, under 1 GPa, at about 100 and 500 K/ps). The learned PET-MAD-S 1.6 annealed each briefly and kept whichever of 450 or more local disturbances, swaps of unlike atoms among them, lowered it, and r²SCAN relaxed it to about zero stress. Such a glass can still settle further, and a deposited film can be more porous, less pure or crystalline.", "atoms_in_a_cell": {"B": 80, "Ti": 40}, "in_r²SCAN_without_spin": {"density_g_cm3": 4.17, "one_cell's_rough_bulk_modulus_GPa": 210, "states_at_the_Fermi_level_per_eV_and_atom": 0.28, "mean_Bader_charges_e": {"B": -0.72, "Ti": 1.43}}}, "over_the_voids": {"barrier_eV": {"count": 6, "mean": {"r²SCAN": 1.86, "PBEsol": 1.9, "RPBE": 1.8}, "r²SCAN's_range": [0.66, 2.97], "r²SCAN's_standard_error": 0.33, "methods'_agreement_beyond_0.05_eV": {"on_each_member's_sign": {"agree": 6, "disagree": 0}, "on_each_pair's_order": {"agree": 14, "disagree": 0, "too_close_to_tell": 1}}}}, "voids": [{"cell": 1, "took_the_site_of_a_host_atom": "B", "doubts": ["Some of these results are doubtful; see the notes after them."], "solution_energy_eV": {"PBEsol": -1.1, "RPBE": -0.74}, "barrier_eV": {"r²SCAN": 2.36, "PBEsol": 2.66, "RPBE": 2.35}, "top_over_the_element_eV": {"PBEsol": 1.56, "RPBE": 1.6}, "end_over_start_eV": {"r²SCAN": 1.31, "PBEsol": 1.59, "RPBE": 1.36}, "log10_of_the_hop's_rate_per_s": {"100 °C": {"r²SCAN": -18.9, "PBEsol": -23.0, "RPBE": -18.8, "spread": 4.2}, "400 °C": {"r²SCAN": -4.5, "PBEsol": -6.7, "RPBE": -4.4, "spread": 2.3}}, "host_settled_by_eV": {"r²SCAN": 0.64}, "in_r²SCAN": {"start's_distance_from_the_void_Å": 1.0, "at_the_start": {"neighbours": {"B": {"count": 7, "shortest_Å": 2.31, "mean_Å": 2.39}, "Ti": {"count": 7, "shortest_Å": 2.79, "mean_Å": 3.05}}, "charge_e": 0.64, "volume_Å³": 11.1, "moment_μB": 0.0, "atoms_near": "B 2.26 -0.09 0.45; B -1.79 -0.50 1.45; B 1.81 1.53 0.00; B -0.68 -2.03 -1.05; B 0.38 -1.01 -2.15; B -1.23 2.08 -0.07; B -2.08 -1.37 -0.16; B -1.44 1.32 -1.63; B -0.04 0.64 -2.51; Ti 1.58 -2.22 -0.63; Ti -0.73 -2.54 1.29; B 2.14 1.16 1.71; Ti 2.26 0.40 -1.98; B -1.84 1.88 1.53; Ti 0.44 2.72 -1.36; Ti 0.33 2.71 1.54; Ti 0.73 0.05 3.06; Ti -3.14 0.72 -0.06; Ti -2.02 -0.85 -2.59"}, "host_atoms_displaced_over_1_Å_at_the_start": {"B": 6, "Ti": 1}, "rise_in_the_cell's_pressure_on_insertion_GPa": 0.53, "estimated_change_at_a_relaxed_volume_eV": {"solution_energy": -0.03, "barrier": -0.27}, "at_the_top": {"neighbours": {"B": {"count": 6, "shortest_Å": 2.13, "mean_Å": 2.21}, "Ti": {"count": 4, "shortest_Å": 2.51, "mean_Å": 2.6}}, "charge_e": 0.06, "volume_Å³": 12.4, "moment_μB": 0.0, "cell's_moment_μB": 0.8}, "moving_most_across_the_top": "B, 2.4 Å from the guest", "at_the_end": {"neighbours": {"B": {"count": 5, "shortest_Å": 2.14, "mean_Å": 2.18}, "Ti": {"count": 4, "shortest_Å": 2.54, "mean_Å": 2.67}}, "charge_e": 0.04, "volume_Å³": 13.3, "moment_μB": 0.0, "cell's_moment_μB": 0.8}, "jump_Å": 2.92, "neighbours_left_behind": 11, "other_atoms_that_moved_over_1_Å": ["B 2.8", "B 1.8", "B 1.6"], "band": [[0.0, 0.0], [0.1, 0.25], [0.2, 0.37], [0.4, 0.61], [0.5, 0.73], [0.5, 0.55], [1.3, 1.46], [2.4, 2.29], [2.9, 2.55], [3.0, 1.92], [2.9, 1.32]], "other_bands'_tops_eV": ["4.10", "1.55 (to no well)", "2.83 (unfinished)", "3.90 (unfinished)", "4.29 (unfinished)"], "proposed_paths_that_gave_no_band": 1, "moved_with_spin": false, "rise_in_the_cell's_pressure_from_start_to_top_GPa": 2.72}, "notes_on_the_results": {"doubts": ["The host settled by 0.6 eV around this guest, so its cell is no longer quite the one that other guests met."]}}, {"cell": 1, "took_the_site_of_a_host_atom": "B", "barrier_eV": {"PBEsol": 2.17, "RPBE": 2.1}, "end_over_start_eV": {"PBEsol": 1.5}, "log10_of_the_hop's_rate_per_s": {"100 °C": {"r²SCAN": -15.9, "PBEsol": -16.4, "RPBE": -15.4, "spread": 1.0}, "400 °C": {"r²SCAN": -2.8, "PBEsol": -3.1, "RPBE": -2.6, "spread": 0.5}}, "in_r²SCAN": {"start's_distance_from_the_void_Å": 1.0, "at_the_start": {"neighbours": {"B": {"count": 4, "shortest_Å": 2.02, "mean_Å": 2.21}, "Ti": {"count": 6, "shortest_Å": 2.72, "mean_Å": 2.85}}, "charge_e": 0.05, "volume_Å³": 13.6, "moment_μB": 0.0}, "host_atoms_displaced_over_1_Å_at_the_start": {"B": 3}, "estimated_change_at_a_relaxed_volume_eV": {"barrier": -0.11}, "at_the_top": {"neighbours": {"B": {"count": 3, "shortest_Å": 1.95, "mean_Å": 2.15}, "Ti": {"count": 4, "shortest_Å": 2.39, "mean_Å": 2.6}}, "charge_e": 0.01, "volume_Å³": 13.0, "moment_μB": 0.0}, "moving_most_across_the_top": "the guest", "at_the_end": {"neighbours": {"B": {"count": 5, "shortest_Å": 2.07, "mean_Å": 2.14}, "Ti": {"count": 5, "shortest_Å": 2.56, "mean_Å": 2.7}}, "charge_e": 0.12, "volume_Å³": 12.3, "moment_μB": 0.0}, "jump_Å": 2.39, "neighbours_left_behind": 6, "other_atoms_that_moved_over_1_Å": [], "band": [[0.0, 0.0], [0.0, 0.13], [0.1, 0.62], [0.4, 0.85], [1.0, 1.89], [1.5, 2.28], [2.0, 1.93], [2.4, 1.68]], "other_bands'_tops_eV": ["2.28", "2.43 (unfinished)", "2.43 (unfinished)"], "moved_with_spin": false, "rise_in_the_cell's_pressure_from_start_to_top_GPa": 1.06}}, {"cell": 2, "doubts": ["Some of these results are doubtful; see the notes after them."], "solution_energy_eV": {"r²SCAN": 0.81, "PBEsol": 0.59, "RPBE": 0.92}, "barrier_eV": {"r²SCAN": 0.66, "PBEsol": 0.57, "RPBE": 0.54}, "top_over_the_element_eV": {"r²SCAN": 1.47, "PBEsol": 1.16, "RPBE": 1.46}, "end_over_start_eV": {"r²SCAN": -0.05, "PBEsol": 0.08, "RPBE": -0.04}, "log10_of_the_hop's_rate_per_s": {"100 °C": {"r²SCAN": 4.0, "PBEsol": 5.2, "RPBE": 5.5, "spread": 1.5}, "400 °C": {"r²SCAN": 8.2, "PBEsol": 8.9, "RPBE": 9.1, "spread": 0.9}}, "host_settled_by_eV": {"r²SCAN": 0.52}, "in_r²SCAN": {"start's_distance_from_the_void_Å": 1.1, "at_the_start": {"neighbours": {"B": {"count": 6, "shortest_Å": 2.1, "mean_Å": 2.18}, "Ti": {"count": 5, "shortest_Å": 2.43, "mean_Å": 2.77}}, "charge_e": 0.16, "volume_Å³": 12.0, "moment_μB": 0.0}, "host_atoms_displaced_over_1_Å_at_the_start": {"B": 1}, "rise_in_the_cell's_pressure_on_insertion_GPa": 1.59, "estimated_change_at_a_relaxed_volume_eV": {"solution_energy": 0.01, "barrier": 0.0}, "at_the_top": {"neighbours": {"B": {"count": 4, "shortest_Å": 2.1, "mean_Å": 2.29}, "Ti": {"count": 4, "shortest_Å": 2.44, "mean_Å": 2.64}}, "charge_e": 0.16, "volume_Å³": 13.3, "moment_μB": 0.0}, "moving_most_across_the_top": "B, 2.1 Å from the guest", "at_the_end": {"neighbours": {"B": {"count": 7, "shortest_Å": 2.1, "mean_Å": 2.2}, "Ti": {"count": 5, "shortest_Å": 2.6, "mean_Å": 2.85}}, "charge_e": 0.41, "volume_Å³": 11.3, "moment_μB": 0.0, "cell's_moment_μB": 0.3}, "jump_Å": 2.49, "neighbours_left_behind": 7, "other_atoms_that_moved_over_1_Å": ["B 1.4"], "band": [[0.0, 0.0], [0.2, 0.15], [0.7, 0.4], [1.1, 0.53], [1.2, 0.75], [1.4, 0.53], [2.1, 0.22], [2.5, -0.02]], "other_bands'_tops_eV": ["3.40", "2.71 (unfinished)", "4.16 (unfinished)", "4.67 (unfinished)"], "moved_with_spin": false, "rise_in_the_cell's_pressure_from_start_to_top_GPa": 0.16}, "notes_on_the_results": {"doubts": ["The host settled by 0.5 eV around this guest, so its cell is no longer quite the one that other guests met."]}}, {"cell": 2, "took_the_site_of_a_host_atom": "B", "doubts": ["Some of these results are doubtful; see the notes after them."], "solution_energy_eV": {"r²SCAN": -0.47, "PBEsol": -0.69, "RPBE": -0.34}, "barrier_eV": {"r²SCAN": 1.54, "PBEsol": 1.51, "RPBE": 1.51}, "top_over_the_element_eV": {"r²SCAN": 1.07, "PBEsol": 0.81, "RPBE": 1.16}, "end_over_start_eV": {"r²SCAN": 1.34, "RPBE": 1.29}, "log10_of_the_hop's_rate_per_s": {"100 °C": {"r²SCAN": -7.9, "PBEsol": -7.4, "RPBE": -7.5, "spread": 0.5}, "400 °C": {"r²SCAN": 1.6, "PBEsol": 1.9, "RPBE": 1.9, "spread": 0.3}}, "host_settled_by_eV": {"r²SCAN": 0.67}, "in_r²SCAN": {"start's_distance_from_the_void_Å": 2.9, "at_the_start": {"neighbours": {"B": {"count": 5, "shortest_Å": 2.1, "mean_Å": 2.24}, "Ti": {"count": 6, "shortest_Å": 2.67, "mean_Å": 2.91}}, "charge_e": 0.48, "volume_Å³": 11.5, "moment_μB": 0.0}, "host_atoms_displaced_over_1_Å_at_the_start": {"B": 4}, "rise_in_the_cell's_pressure_on_insertion_GPa": 0.9, "estimated_change_at_a_relaxed_volume_eV": {"solution_energy": -0.04, "barrier": -0.03}, "at_the_top": {"neighbours": {"B": {"count": 4, "shortest_Å": 2.11, "mean_Å": 2.21}, "Ti": {"count": 3, "shortest_Å": 2.51, "mean_Å": 2.56}}, "charge_e": 0.32, "volume_Å³": 12.5, "moment_μB": 0.0}, "moving_most_across_the_top": "the guest", "at_the_end": {"neighbours": {"B": {"count": 4, "shortest_Å": 2.14, "mean_Å": 2.27}, "Ti": {"count": 5, "shortest_Å": 2.46, "mean_Å": 2.72}}, "charge_e": 0.25, "volume_Å³": 12.0, "moment_μB": 0.0}, "jump_Å": 2.88, "neighbours_left_behind": 8, "other_atoms_that_moved_over_1_Å": ["B 2.8"], "band": [[0.0, 0.0], [0.1, 0.19], [0.1, 0.12], [0.1, 0.71], [0.1, 1.03], [0.2, 0.8], [0.2, 0.64], [0.4, 0.64], [1.3, 1.08], [2.1], [2.9, 1.06]], "band's_warnings": ["neb_end_point"], "other_bands'_tops_eV": ["1.52", "3.46 (unfinished)", "3.60 (unfinished)", "4.59 (unfinished)"], "moved_with_spin": false, "rise_in_the_cell's_pressure_from_start_to_top_GPa": 0.46}, "notes_on_the_results": {"doubts": ["The host settled by 0.7 eV around this guest, so its cell is no longer quite the one that other guests met."]}}, {"cell": 3, "solution_energy_eV": {"r²SCAN": 1.56, "PBEsol": 1.71, "RPBE": 1.63}, "barrier_eV": {"r²SCAN": 1.5, "PBEsol": 1.15, "RPBE": 1.46}, "top_over_the_element_eV": {"r²SCAN": 3.06, "PBEsol": 2.86, "RPBE": 3.1}, "end_over_start_eV": {"r²SCAN": 1.23, "PBEsol": 1.0, "RPBE": 1.17}, "log10_of_the_hop's_rate_per_s": {"100 °C": {"r²SCAN": -7.4, "PBEsol": -2.7, "RPBE": -6.9, "spread": 4.7}, "400 °C": {"r²SCAN": 1.9, "PBEsol": 4.5, "RPBE": 2.2, "spread": 2.6}}, "in_r²SCAN": {"start's_distance_from_the_void_Å": 1.6, "at_the_start": {"neighbours": {"B": {"count": 3, "shortest_Å": 1.98, "mean_Å": 2.02}, "Ti": {"count": 7, "shortest_Å": 2.44, "mean_Å": 2.86}}, "charge_e": -0.07, "volume_Å³": 13.6, "moment_μB": 0.0}, "host_atoms_displaced_over_1_Å_at_the_start": {"Ti": 1}, "rise_in_the_cell's_pressure_on_insertion_GPa": 3.49, "estimated_change_at_a_relaxed_volume_eV": {"solution_energy": -0.2, "barrier": 0.1}, "at_the_top": {"neighbours": {"B": {"count": 5, "shortest_Å": 2.01, "mean_Å": 2.2}, "Ti": {"count": 5, "shortest_Å": 2.35, "mean_Å": 2.61}}, "charge_e": 0.09, "volume_Å³": 10.8, "moment_μB": 0.0}, "moving_most_across_the_top": "the guest", "at_the_end": {"neighbours": {"B": {"count": 4, "shortest_Å": 2.0, "mean_Å": 2.1}, "Ti": {"count": 6, "shortest_Å": 2.4, "mean_Å": 2.68}}, "charge_e": -0.05, "volume_Å³": 11.7, "moment_μB": 0.0}, "jump_Å": 3.03, "neighbours_left_behind": 7, "other_atoms_that_moved_over_1_Å": ["B 1.9", "Ti 1.4"], "band": [[0.0, 0.0], [0.4, 0.12], [0.6, 0.23], [0.9, 0.47], [1.2, 1.06], [1.6], [2.0, 1.18], [2.3, 1.03], [2.4, 1.11], [2.6, 1.14], [3.0, 1.06]], "band's_warnings": ["neb_end_point"], "other_bands'_tops_eV": ["1.35", "1.51 (unfinished)", "1.78 (unfinished)", "1.95 (unfinished)", "2.10 (unfinished)"], "moved_with_spin": false, "rise_in_the_cell's_pressure_from_start_to_top_GPa": -1.04}}, {"cell": 3, "took_the_site_of_a_host_atom": "B", "solution_energy_eV": {"r²SCAN": 1.05, "PBEsol": 0.84, "RPBE": 1.09}, "barrier_eV": {"r²SCAN": 2.97, "PBEsol": 3.32, "RPBE": 2.86}, "top_over_the_element_eV": {"r²SCAN": 4.02, "PBEsol": 4.16, "RPBE": 3.94}, "end_over_start_eV": {"r²SCAN": 2.05, "PBEsol": 2.37, "RPBE": 2.03}, "log10_of_the_hop's_rate_per_s": {"100 °C": {"r²SCAN": -27.2, "PBEsol": -32.0, "RPBE": -25.7, "spread": 6.3}, "400 °C": {"r²SCAN": -9.1, "PBEsol": -11.7, "RPBE": -8.2, "spread": 3.5}}, "in_r²SCAN": {"start's_distance_from_the_void_Å": 0.8, "at_the_start": {"neighbours": {"B": {"count": 6, "shortest_Å": 2.07, "mean_Å": 2.21}, "Ti": {"count": 6, "shortest_Å": 2.65, "mean_Å": 2.86}}, "charge_e": 0.33, "volume_Å³": 10.6, "moment_μB": 0.0, "atoms_near": "B 1.83 0.73 0.65; B -0.29 -1.83 0.99; B -1.31 1.67 0.22; B -0.36 1.83 -1.29; B 2.04 -1.00 -0.31; B -0.42 0.38 -2.31; B 0.91 0.96 2.17; Ti -2.40 -1.10 -0.12; Ti 1.85 0.96 -1.78; Ti 0.45 -1.72 -2.10; B 1.17 -2.51 0.16; B -0.61 1.92 1.98; B -1.62 -0.79 -2.22; Ti 0.63 2.78 0.55; Ti 1.58 -1.25 2.11; B -2.89 1.17 0.11; Ti -0.91 0.00 3.03; B -1.75 -2.07 1.85; B 3.28 -0.02 0.34; B 2.75 2.14 0.07; B -0.41 -2.17 2.80"}, "host_atoms_displaced_over_1_Å_at_the_start": {"B": 1}, "rise_in_the_cell's_pressure_on_insertion_GPa": 2.07, "estimated_change_at_a_relaxed_volume_eV": {"solution_energy": -0.07, "barrier": -0.27}, "at_the_top": {"neighbours": {"B": {"count": 4, "shortest_Å": 1.93, "mean_Å": 2.17}, "Ti": {"count": 4, "shortest_Å": 2.41, "mean_Å": 2.66}}, "charge_e": 0.14, "volume_Å³": 12.1, "moment_μB": 0.0}, "moving_most_across_the_top": "the guest", "at_the_end": {"neighbours": {"B": {"count": 4, "shortest_Å": 1.98, "mean_Å": 2.1}, "Ti": {"count": 6, "shortest_Å": 2.53, "mean_Å": 2.64}}, "charge_e": -0.29, "volume_Å³": 13.0, "moment_μB": 0.0}, "jump_Å": 2.38, "neighbours_left_behind": 7, "other_atoms_that_moved_over_1_Å": ["B 2.2"], "band": [[0.0, 0.0], [0.0, 0.32], [0.1, 0.75], [0.1, 1.19], [0.1, 1.51], [0.2, 1.46], [0.2, 1.38], [0.8, 2.24], [1.4, 3.0], [2.1, 2.32], [2.4, 2.02]], "other_bands'_tops_eV": ["3.20", "3.55 (unfinished)", "4.45 (unfinished)", "4.50 (unfinished)"], "moved_with_spin": false, "rise_in_the_cell's_pressure_from_start_to_top_GPa": 2.44}}], "run_times": ["a search for paths on the learned potential PET-MAD-S 1.6 (121 atoms): 4,010 s on 16 vCPUs (Intel Xeon).", "r²SCAN relaxations and elastic bands in our DFT code, for a guest in a void, 15 runs (121 atoms): 19 to 75 s each on one H100.", "searches for saddles and their ends with a learned potential, and not DFT, 7 runs (121 atoms): 47 to 134 s each on one shared H100.", "searches for lower electronic states, and single points in r²SCAN, PBEsol and RPBE, in our DFT code, 11 runs (120 to 121 atoms): 22 to 72 s each on one H100.", "a search for paths on the learned potential PET-MAD-S 1.6, 2 runs (121 atoms): 1,809 to 2,981 s each on 4 vCPUs (AMD EPYC).", "r²SCAN relaxation of an element's crystal in our DFT code (2 atoms): 9 s on 8 vCPUs (AMD EPYC).", "PBEsol relaxation of an element's crystal in our DFT code (2 atoms): 6 s on 8 vCPUs (AMD EPYC).", "RPBE relaxation of an element's crystal in our DFT code (2 atoms): 7 s on 8 vCPUs (AMD EPYC).", "searches for lower electronic states, and single points in r²SCAN, PBEsol and RPBE, in our DFT code, 2 runs (120 atoms): 23 to 28 s each on one H200."]}